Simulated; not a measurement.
{"formula": "Sc4NiRh3", "space_group": "P4/mmm", "property": "electric field gradients and quadrupole couplings", "method": {"name": "r²SCAN", "program": "dft", "known_error": "In our tests on 74 crystals, 83 quadrupole couplings of various elements lay typically 10% from the measured ones, and within 25% four times in five, though small ones can be far off."}, "notes": ["The gradients are for atoms at rest. Vzz is the tensor's principal value of largest size. A coupling is the size of eQVzz/h, for the isotope's tabulated quadrupole moment Q (Stone, IAEA, INDC(NDS)-0833, 2021). A site's number counts its element's sites in the structure's order."], "caution": "Some of these results are doubtful; see the notes after them.", "structure": {"cell": {"a": 3.187, "c": 12.85}, "sites": [["Sc", "2g", 0, 0, 0.1212], ["Sc", "2g", 0, 0, 0.3736], ["Ni", "1c", 0.5, 0.5, 0], ["Rh", "1d", 0.5, 0.5, 0.5], ["Rh", "2h", 0.5, 0.5, 0.2469]], "relaxed_in": "r²SCAN", "starting_structure": "a calculated one from the Alexandria database"}, "values": {"sites": {"Sc1": {"Vzz_1e21_V_per_m2": 0.1, "asymmetry": 0.0, "Vzz_axis": "along c", "isotope": "45Sc", "quadrupole_coupling_size_MHz": 0.537, "highest_NQR_line_MHz": 0.115}, "Sc2": {"Vzz_1e21_V_per_m2": -0.53, "asymmetry": 0.0, "Vzz_axis": "along c", "isotope": "45Sc", "quadrupole_coupling_size_MHz": 2.81, "highest_NQR_line_MHz": 0.603}, "Ni": {"Vzz_1e21_V_per_m2": null}, "Rh1": {"Vzz_1e21_V_per_m2": 1.78, "asymmetry": 0.0}, "Rh2": {"Vzz_1e21_V_per_m2": 1.32, "asymmetry": 0.0}}}, "ground_state": {"method": "r²SCAN", "program": "dft", "energy_above_hull_meV_per_atom": 7, "magnetic_order": "none"}, "notes_on_the_results": {"notes": ["In 10²¹ V/m², Vzz comes out as +0.88 (asymmetry 0.00) at Ni. That isn't given as a value, since it changes much with the k-points.", "At Rh1 and Rh2, a coarser mesh of k-points may change the gradient by up to a quarter, or by 0.04 × 10²¹ V/m² where it is small."]}, "run_times": {"this_property": ["r²SCAN single point with electric field gradients (8 atoms, 3,240 k-points): 18 s on 16 vCPUs (AMD EPYC).", "r²SCAN single point with electric field gradients (8 atoms, 1,452 k-points): 29 s on 4 vCPUs (AMD EPYC).", "Together these used 6.7 vCPU-minutes."]}}